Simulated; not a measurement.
{"material": "amorphous SiO₂/largely crystalline HfO₂ with an oxide layer of 50% Mg and 50% Sc, at 10.9×10¹⁴ cations/cm²", "family": "thinner and thicker dipole layers between amorphous silica and largely crystalline hafnia", "design": {"dopant": "Sc", "codopant": "Mg", "share": 50, "cations": 12}, "added_cations_1e14_per_cm2": {"Mg": 5.44, "Sc": 5.44}, "method": "Learned potentials made this structure. NEP89 quenched the two films, and PET-MAD relaxed them, and then, with every mass set to 25 u, melted the middle of the stack at 5000 K, held it at 3200 K for 4.5 ps, cooled it to 1400 K in 9 ps and then to 100 K, and relaxed it. r²SCAN at 500 eV (PAW, Γ point, dipole correction) then relaxed it for up to 12 steps, towards 0.12 eV/Å. Atoms tagged 0 stayed where the potentials put them, and those tagged 2 moved as one body. The undoped stacks' and crystalline oxides' values were calculated beforehand in the DFT code, with the same PAW files. A threshold shift is the vacuum step of a blank, which is the same stack with a layer of HfO₂, less this stack's. The blank's layer has as many cations as this one. What HSE06 adds to the blank is taken from a blank with eight. No cell was tested for whether bonds still join the silica to the hafnia.", "check_against_measurements": "At this dose the method failed its check. With La, Al and Y, mean shifts from the blank were 0.37 V off, where predicting no shift gives 0.29, though the three came out in the measured order. From the stack with no layer, which wasn't the check's zero, they were 0.20 V off. The measured values were interpolated or scaled from other doses, and the other elements and quantities are unchecked at this one. Measured with Mg alone, in other stacks: −0.2 V (Ritzenthaler et al., ICICDT 2015) and −0.5 V (Sato et al., VLSI Symposium 2008), both at unknown doses. Measured with Sc alone, in other stacks: −0.05 V for a whole film of its oxide, with fixed charge taken out (Adachi et al., ECS Transactions 11(4), 157, 2007).", "limits": "There is no silicon channel, gate metal or fixed charge, and the layer was put at the interface by hand. The potentials have no explicit long-range electrostatics. PET-MAD's energies favour large dipoles more than r²SCAN's do, so it probably exaggerates differences between layers. The slab's free faces can set its gap. The melt's height is fixed by an assumed volume for each oxide, which the added thickness mostly repeats.", "note": "This is one small glass. Its step scatters from glass to glass by 0.6 to 1.2 V, depending on the layer, so only the mean of many is a prediction. A state's shares are as the DFT code divides it among the atoms, and another division would give other shares.", "zero_of_the_shifts": "The blank only adds HfO₂ to HfO₂, which should shift nothing, yet its vacuum step lies 0.41 ± 0.05 V from that of the stack with no layer, for an unknown cause. So the zero of these shifts is unsure by about that much, and those from the blank were mostly more negative than the measured ones.", "threshold_shift_of_all_cells_V": {"mean": -0.558, "standard_error": 0.078, "cells": 127, "mean_from_the_stack_with_no_layer": -0.146}, "r2SCAN": {"vacuum_step_hafnia_less_silica_eV": -2.273, "slab_gap_eV": 3.885, "highest_filled_state_shares": {"Si": 0.03, "O": 0.93, "Hf": 0.01, "Sc": 0.01, "Mg": 0.02}, "lowest_empty_state_shares": {"Si": 0.0, "O": 0.4, "Hf": 0.6, "Sc": 0.0, "Mg": 0.0}, "threshold_shift_V": 0.615, "largest_force_left_eV_per_angstrom": 0.087, "dopants": {"Mg": {"effective_coordination_number": 4.19, "oxygen_bond_angstrom": 2.019, "share_of_its_oxygens_on_Si": 0.38, "share_of_its_oxygens_on_Hf": 0.62}, "Sc": {"effective_coordination_number": 4.34, "oxygen_bond_angstrom": 2.032, "share_of_its_oxygens_on_Si": 0.5, "share_of_its_oxygens_on_Hf": 0.45}}, "Si_O_Si_bridges": 41, "oxygens_on_one_Si": 14, "O_O_bonds": 0}, "structure_from_the_learned_potentials": {"cell_angstrom": [10.5, 10.5, 29.0], "elements": "Si O Si Si Si O O O O Si O O Si O O O O O Si O O Si O O Si Si O Si O Si O O O O Si O O Si O Si O O O Si Si O Si Si Si O Si O O O Si O O O O O O O O Si O O O O O Si O O Hf O Hf O O O O O O Hf O O O Hf Hf O Hf O O Hf Hf Hf O O Hf O Hf O O Hf Hf Hf O Hf O O O Hf O O Hf Hf Hf O O O O O O Hf O O Hf O O O O O O O O O O Hf O O Hf Hf O O O O O O O O O Sc Mg O O Mg Sc Mg O Sc O Mg O O Sc O Sc Sc Mg Mg O O O", "tags": "000010011100010000011100110110011101101110000110110000111001101111001000221212122212212122222111211121122122221122122121122111222221111112111111111111111111111111111111111", "positions_angstrom": [[8.664, 9.329, 6.038], [10.185, 8.838, 5.977], [7.684, 6.596, 5.891], [7.259, 2.282, 8.317], [5.748, 0.827, 13.633], [2.057, 10.131, 5.959], [5.978, 1.662, 7.523], [7.809, 8.287, 9.916], [6.155, 8.338, 11.945], [2.797, 2.358, 8.896], [9.453, 3.037, 5.044], [3.985, 9.291, 7.434], [4.941, 5.082, 6.064], [10.15, 10.332, 9.376], [10.035, 4.465, 7.293], [1.264, 8.725, 8.023], [8.048, 9.364, 7.558], [1.68, 3.224, 8.09], [7.469, 8.053, 8.357], [3.604, 8.427, 11.962], [3.423, 7.548, 9.427], [0.744, 9.34, 15.206], [6.226, 5.941, 5.548], [8.746, 0.332, 5.428], [5.241, 4.392, 9.024], [2.646, 7.744, 10.852], [8.416, 2.32, 7.202], [9.337, 0.959, 10.285], [4.116, 3.235, 9.148], [5.539, 1.998, 5.977], [4.389, 0.881, 5.707], [9.296, 8.167, 12.051], [10.156, 7.544, 9.577], [7.97, 1.444, 9.54], [3.386, 0.126, 6.748], [2.373, 1.718, 10.318], [0.579, 4.932, 9.748], [2.026, 5.938, 5.912], [10.369, 2.161, 10.658], [4.911, 9.3, 11.542], [6.721, 3.689, 8.889], [6.88, 1.986, 5.054], [7.811, 8.13, 5.29], [4.512, 8.522, 8.735], [0.859, 4.606, 8.207], [10.403, 5.55, 12.263], [1.31, 2.164, 11.449], [1.22, 8.806, 6.401], [1.062, 5.104, 11.287], [5.212, 5.322, 10.314], [9.922, 4.499, 5.664], [8.8, 5.603, 5.269], [1.813, 5.718, 7.512], [5.887, 7.891, 8.217], [8.983, 7.347, 10.674], [1.691, 3.702, 11.821], [5.048, 0.233, 12.248], [4.932, 5.23, 7.668], [3.539, 5.602, 5.446], [1.465, 8.902, 10.685], [9.864, 10.084, 14.727], [0.9, 5.006, 5.148], [4.887, 9.573, 9.937], [0.466, 8.944, 9.374], [8.219, 5.973, 10.84], [9.06, 0.249, 11.688], [4.967, 3.49, 5.753], [1.839, 7.519, 5.658], [2.055, 10.253, 15.449], [8.409, 1.913, 5.63], [7.998, 6.759, 7.505], [3.024, 1.074, 7.992], [6.113, 5.23, 22.43], [7.225, 3.48, 22.14], [4.507, 10.278, 19.748], [9.946, 10.478, 21.942], [0.33, 5.158, 20.319], [7.555, 1.731, 23.954], [0.164, 6.065, 15.38], [4.746, 1.728, 23.906], [9.945, 3.473, 21.938], [3.449, 10.477, 23.529], [3.586, 3.187, 14.424], [1.977, 10.477, 22.137], [7.226, 10.482, 22.14], [1.766, 8.937, 18.338], [0.861, 1.727, 22.419], [5.903, 5.202, 20.293], [0.863, 8.727, 22.422], [2.304, 8.728, 23.951], [2.304, 1.73, 23.945], [8.701, 3.478, 23.527], [0.863, 5.226, 22.42], [9.578, 3.313, 19.876], [8.552, 1.665, 20.383], [5.42, 9.934, 17.969], [6.114, 8.732, 22.428], [8.336, 7.39, 14.55], [9.989, 7.093, 19.85], [8.795, 6.264, 18.574], [4.697, 10.48, 21.946], [4.718, 6.982, 19.828], [1.726, 4.92, 18.772], [8.7, 10.48, 23.529], [7.557, 5.229, 23.956], [1.535, 1.73, 18.23], [9.998, 1.728, 23.898], [4.747, 5.229, 23.904], [1.975, 6.977, 22.138], [6.11, 1.731, 22.429], [7.943, 3.608, 18.854], [0.549, 8.43, 16.544], [3.449, 6.977, 23.53], [3.447, 3.477, 23.529], [9.575, 0.02, 19.807], [9.944, 6.976, 21.938], [4.747, 8.727, 23.901], [3.369, 8.51, 19.706], [2.304, 5.227, 23.95], [2.495, 5.125, 16.936], [5.476, 1.71, 20.075], [8.703, 6.978, 23.53], [7.557, 8.734, 23.955], [2.81, 3.104, 19.112], [4.634, 3.642, 19.775], [3.391, 5.446, 19.77], [4.696, 6.978, 21.945], [9.999, 5.226, 23.895], [4.696, 3.478, 21.946], [1.976, 3.479, 22.133], [9.999, 8.723, 23.898], [4.879, 5.206, 15.386], [0.652, 8.834, 20.2], [5.879, 8.78, 20.323], [0.584, 1.702, 20.221], [7.149, 8.784, 18.509], [0.34, 3.448, 18.246], [7.225, 6.981, 22.145], [3.83, 3.815, 16.347], [6.396, 6.45, 15.036], [2.894, 0.245, 18.649], [8.625, 8.643, 19.933], [5.245, 3.695, 17.871], [5.979, 7.028, 18.317], [8.278, 8.441, 16.953], [6.266, 5.569, 13.23], [1.061, 6.882, 18.477], [2.184, 6.296, 11.338], [7.059, 10.365, 13.828], [10.136, 6.856, 13.639], [1.762, 6.808, 16.255], [7.54, 5.523, 16.32], [4.581, 0.508, 14.788], [7.023, 5.208, 18.225], [6.406, 6.317, 11.45], [7.156, 1.841, 18.961], [6.114, 2.344, 13.498], [2.687, 1.441, 14.52], [7.964, 0.158, 18.479], [0.153, 9.922, 12.624], [1.402, 1.168, 12.744], [5.858, 8.353, 15.444], [9.178, 6.639, 16.552], [3.1, 8.163, 16.969], [4.392, 9.432, 16.189], [8.024, 9.273, 15.188], [7.722, 9.486, 12.139], [5.198, 3.974, 13.647], [0.358, 0.055, 18.173], [2.448, 2.208, 16.492], [0.988, 8.415, 13.856]]}, "structure_after_r2SCAN": {"cell_angstrom": [10.5, 10.5, 29.0], "elements": "Si O Si Si Si O O O O Si O O Si O O O O O Si O O Si O O Si Si O Si O Si O O O O Si O O Si O Si O O O Si Si O Si Si Si O Si O O O Si O O O O O O O O Si O O O O O Si O O Hf O Hf O O O O O O Hf O O O Hf Hf O Hf O O Hf Hf Hf O O Hf O Hf O O Hf Hf Hf O Hf O O O Hf O O Hf Hf Hf O O O O O O Hf O O Hf O O O O O O O O O O Hf O O Hf Hf O O O O O O O O O Sc Mg O O Mg Sc Mg O Sc O Mg O O Sc O Sc Sc Mg Mg O O O", "tags": "000010011100010000011100110110011101101110000110110000111001101111001000221212122212212122222111211121122122221122122121122111222221111112111111111111111111111111111111111", "positions_angstrom": [[8.664, 9.329, 6.038], [10.185, 8.838, 5.977], [7.684, 6.596, 5.891], [7.259, 2.282, 8.317], [5.386, 0.828, 13.733], [2.057, 10.131, 5.959], [5.978, 1.662, 7.523], [7.77, 8.263, 9.918], [6.143, 8.413, 11.997], [2.792, 2.357, 8.904], [9.453, 3.037, 5.044], [3.985, 9.291, 7.434], [4.941, 5.082, 6.064], [10.117, 10.244, 9.504], [10.035, 4.465, 7.293], [1.264, 8.725, 8.023], [8.048, 9.364, 7.558], [1.68, 3.224, 8.09], [7.469, 8.053, 8.357], [3.627, 8.256, 11.947], [3.449, 7.493, 9.379], [0.358, 9.293, 15.315], [6.226, 5.941, 5.548], [8.746, 0.332, 5.428], [5.242, 4.389, 9.019], [2.671, 7.628, 10.802], [8.416, 2.32, 7.202], [9.266, 0.921, 10.312], [4.117, 3.228, 9.161], [5.539, 1.998, 5.977], [4.389, 0.881, 5.707], [9.214, 8.287, 12.124], [10.108, 7.51, 9.668], [7.931, 1.4, 9.522], [3.386, 0.126, 6.748], [2.34, 1.747, 10.34], [0.536, 4.907, 9.751], [2.026, 5.938, 5.912], [10.308, 2.128, 10.617], [4.839, 9.278, 11.567], [6.726, 3.691, 8.889], [6.88, 1.986, 5.054], [7.811, 8.13, 5.29], [4.512, 8.522, 8.735], [0.859, 4.606, 8.207], [10.453, 5.705, 12.274], [1.22, 2.136, 11.44], [1.22, 8.806, 6.401], [1.027, 5.098, 11.289], [5.221, 5.336, 10.298], [9.922, 4.499, 5.664], [8.8, 5.603, 5.269], [1.813, 5.718, 7.512], [5.887, 7.891, 8.217], [8.911, 7.41, 10.77], [1.539, 3.669, 11.878], [4.796, 0.194, 12.319], [4.932, 5.23, 7.668], [3.539, 5.602, 5.446], [1.51, 8.792, 10.666], [9.496, 10.0, 14.748], [0.9, 5.006, 5.148], [4.831, 9.56, 9.966], [0.464, 8.874, 9.401], [8.145, 6.07, 11.147], [8.924, 0.331, 11.758], [4.967, 3.49, 5.753], [1.839, 7.519, 5.658], [1.636, 10.248, 15.591], [8.409, 1.913, 5.63], [7.998, 6.759, 7.505], [3.024, 1.074, 7.992], [5.526, 5.156, 22.526], [6.637, 3.406, 22.235], [3.974, 10.207, 19.841], [9.359, 10.403, 22.038], [-0.205, 5.078, 20.411], [6.968, 1.657, 24.049], [-0.288, 6.013, 15.444], [4.159, 1.653, 24.001], [9.358, 3.399, 22.034], [2.861, 10.403, 23.624], [3.152, 3.187, 14.509], [1.389, 10.402, 22.232], [6.639, 10.408, 22.236], [1.251, 8.876, 18.435], [0.274, 1.653, 22.515], [5.349, 5.138, 20.406], [0.276, 8.653, 22.517], [1.717, 8.654, 24.047], [1.716, 1.656, 24.041], [8.114, 3.403, 23.622], [0.276, 5.152, 22.516], [9.057, 3.241, 19.952], [8.019, 1.593, 20.472], [4.898, 9.879, 18.073], [5.526, 8.657, 22.524], [7.932, 7.403, 14.603], [9.45, 7.019, 19.94], [8.302, 6.155, 18.652], [4.11, 10.406, 22.042], [4.194, 6.91, 19.91], [1.191, 4.87, 18.839], [8.113, 10.405, 23.624], [6.97, 5.154, 24.052], [1.04, 1.683, 18.293], [9.411, 1.654, 23.994], [4.16, 5.155, 24.0], [1.388, 6.903, 22.234], [5.523, 1.656, 22.525], [7.413, 3.53, 18.941], [0.09, 8.393, 16.643], [2.862, 6.902, 23.626], [2.859, 3.403, 23.625], [9.048, -0.048, 19.885], [9.356, 6.902, 22.034], [4.16, 8.653, 23.997], [2.842, 8.44, 19.794], [1.717, 5.153, 24.046], [1.984, 5.102, 17.019], [4.938, 1.643, 20.178], [8.116, 6.904, 23.625], [6.97, 8.66, 24.051], [2.252, 3.044, 19.268], [4.085, 3.582, 19.866], [2.86, 5.394, 19.829], [4.108, 6.904, 22.041], [9.412, 5.151, 23.991], [4.108, 3.403, 22.042], [1.389, 3.405, 22.229], [9.412, 8.648, 23.993], [4.406, 5.256, 15.457], [0.102, 8.777, 20.294], [5.345, 8.705, 20.414], [0.035, 1.635, 20.304], [6.624, 8.712, 18.586], [-0.179, 3.383, 18.315], [6.638, 6.907, 22.241], [3.36, 3.846, 16.409], [5.951, 6.465, 15.085], [2.369, 0.195, 18.765], [8.083, 8.567, 20.008], [4.714, 3.676, 17.968], [5.471, 6.95, 18.408], [7.818, 8.353, 17.073], [5.844, 5.594, 13.284], [0.527, 6.832, 18.586], [2.266, 6.157, 11.263], [6.741, 10.434, 13.989], [9.789, 6.824, 13.686], [1.333, 6.785, 16.253], [7.06, 5.499, 16.365], [4.187, 0.481, 14.852], [6.52, 5.135, 18.265], [6.262, 6.354, 11.539], [6.626, 1.762, 19.067], [5.674, 2.365, 13.607], [2.317, 1.422, 14.61], [7.444, 0.088, 18.545], [-0.036, 9.901, 12.699], [1.243, 1.122, 12.738], [5.432, 8.366, 15.55], [8.719, 6.564, 16.625], [2.63, 8.123, 17.07], [3.916, 9.406, 16.278], [7.63, 9.25, 15.331], [7.615, 9.613, 12.354], [4.749, 4.002, 13.696], [-0.155, 0.009, 18.253], [2.037, 2.198, 16.606], [0.719, 8.315, 14.041]]}, "run_times": ["melt and quench of 2 cells with the learned potential PET-MAD, 64 runs (171 atoms): 2,186 to 6,576 s each on 4 vCPUs (AMD EPYC, Intel Xeon).", "r²SCAN relaxation, 127 runs (171 atoms): 106 to 808 s each on 16 vCPUs (AMD EPYC, Intel Xeon).", "HSE06 single point, 4 runs (171 atoms): 643 to 748 s each on 16 vCPUs (AMD EPYC)."]}